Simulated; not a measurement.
{"formula": "InGa3N4", "space_group": "Cm", "property": "point defect", "of": {"defect": "C on N's site", "site": ["N", "2a", 0.6864, 0, 0.6925]}, "method": {"name": "r²SCAN supercell at one k-point, searched from several starting structures in PBEsol, corrected for its size, and set against HSE06's band edges", "program": "VASP 6.6.1, with our DFT code for the band edges and the permittivity, and pydefect 0.10.1 for the correction", "known_error": "Twenty-four acceptors' levels were 0.26 eV from measured ones on average, and mostly too deep, and localised holes were up to 0.8 eV too deep; formation energies were 0.5 eV off for Schottky and Frenkel pairs, nearly all in halides, and a like calculation of neutral oxygen vacancies was 0.8 eV off."}, "notes": ["Only the nearest neighbours are listed, so longer bonds may be left out.", "The remaining notes are on the crystal's structure and ground state.", "The gap in r²SCAN is typically 20 to 30% too narrow, by our tests."], "caution": "Some of these results are doubtful; see the notes after them.", "values": {"host_band_gap_eV": 2.18, "stable_charges": [0, -1], "further_charges_may_be_stable": true, "transition_levels": [{"charges": "0/-1", "above_valence_band_eV": 0.6, "below_conduction_band_eV": 1.58, "kind": "hole localised at the defect"}], "formation_energy_with_fermi_level_at_valence_band_top_eV": {"0": 3.4, "-1": 4.0}, "formation_energy_with_fermi_level_in_mid_gap_eV": 2.91, "growth_for_these_energies": {"chemical_potentials_from_elements_at_0_K_eV": {"C": 0.0, "N": -0.2}, "in_equilibrium_with": ["the phases into which the crystal would decompose, in its place", "elemental C", "elemental In", "solid GaN from the Materials Project"]}, "unpaired_electrons": {"0": 1, "-1": 0}}, "structure": {"cell": {"a": 12.063, "b": 3.266, "c": 5.681, "beta": 117.8}, "sites": [["In", "2a", 0, 0, 0], ["Ga", "2a", 0.2459, 0, 0.5812], ["Ga", "2a", 0.4981, 0, 0.5038], ["Ga", "2a", 0.7542, 0, 0.0913], ["N", "2a", 0.1994, 0, 0.1997], ["N", "2a", 0.4265, 0, 0.7427], ["N", "2a", 0.6864, 0, 0.6925], ["N", "2a", 0.9374, 0, 0.2919]], "relaxed_in": "r²SCAN", "starting_structure": "an ordered model of a disordered alloy, made by putting other elements into a structure from the Materials Project or the Crystallography Open Database and relaxing it with the learned potential PET-OMat"}, "ground_state": {"method": "r²SCAN", "program": "our DFT code", "energy_above_hull_meV_per_atom": 55, "magnetic_order": "none"}, "notes_on_the_results": {"notes": ["Charges from +1 to −1 were calculated, in a supercell of 72 atoms whose images lie 9.8 Å apart. There, at one mean-value k-point, away from Γ, VASP relaxed nine defect structures with PBEsol, and then, with r²SCAN, the best at each charge that the defect held. A relaxation stops, often at its first step in the second functional, once it is predicted to gain under 4 meV more in the first or 8 meV in the second, and that gain is counted. One that runs out of steps may have up to 50 meV left. The size correction (after Kumagai and Oba) uses a static permittivity of 10.6 to 11.5 by axis. Of three sites it is on the one that is lowest at a charge of −1, by 0.36 and 0.66 eV in PBEsol. Its other charges were started only there, and on another site its levels may differ. Of the four sites that N has, only three were calculated.", "Aligned by the mean electrostatic potential, HSE06's valence-band top lies 0.54 eV below r²SCAN's, and its conduction-band bottom 0.25 eV above r²SCAN's, whose gap is 1.39 eV with the supercell's settings. Unless it is said below, a deep level stays put while those edges move, so its depth changes by that edge's shift.", "At the level (0/−1) the hole is localised on and around one C (one with 4 Ga neighbours). Its energy is taken from the orbital that it empties, in the distorted cell with that orbital filled, since r²SCAN would spread it out, and moves with the valence-band top from r²SCAN to HSE06. In our tests holes that spread this far over their neighbours came out 0.2 to 0.3 eV too deep in a cell of the usual size. It isn't known whether the defect can turn positive, since no starting structure put a second hole into the first one's distortion.", "At a charge of −1, it has 4 Ga at 1.99 Å, where N had 4 Ga at 2.01 Å. At a charge of 0 the defect has the localised hole. 23% of its orbital is on one C, with 11% on one Ga and 15% in all on two N nearby. The C's 4 bonds to Ga, of 1.99 Å, lengthen by between 0.01 and 0.10 Å.", "By these energies the crystal can't form from N₂ at 1000 K and 1 bar (−1.03 eV for N), so, of the growths that its competing phases allow, the one that needs the least of that gas is taken, whether or not it is the best. These energies put the crystal 55 meV per atom above its competing phases of other formulas, so it is taken as level with them, which narrows the chemical potentials' range or fixes them.", "The following capture's numbers are only for information, and aren't settled, since the carrier is loosely trapped, and in GaN such a one's emission came out 0.8 eV too low. At a charge of 0 the defect can capture an electron from the conduction-band bottom, which frees 1.58 eV. The atoms then move, by 1.2 amu^½ Å in mass-weighted distance, and give 0.38 eV to phonons, so the emission peaks at 1.20 eV. Of that relaxation, 0.15 eV is the correction for the cell's size, mostly for the ions' polarisation beyond it. The motion and its forces are only those within the cell. By the forces that set off that motion, the phonons' mean energy is 60 meV, and so the Huang–Rhys factor is 6.2. That makes the band 0.36 eV wide at half its height in the cold, and 0.39 eV at 300 K. The two states' parabolas cross 0.96 eV up, which is the classical barrier to capture without light. Any error in HSE06's gap passes into these energies.", "No growth is in equilibrium with so unstable a crystal. Its own atoms' chemical potentials are on average 0.06 eV higher than those that are used, and one element's may be several times that, which would shift the formation energies, but not the levels."]}, "run_times": {"this_property": ["Our DFT code, r²SCAN single point (8 atoms, 96 k-points): 4 s on 4 vCPUs (AMD EPYC).", "Our DFT code, HSE06 single point with band energies (8 atoms, 225 k-points, bands at 1 k-point): 77 s on 16 vCPUs (AMD EPYC).", "Our DFT code, r²SCAN single point with band energies (8 atoms, 225 k-points, bands at 4 k-points): 9 s on 4 vCPUs (AMD EPYC).", "Our DFT code, r²SCAN DFPT Γ-point phonons, permittivity and Born charges with their ground state (8 atoms, 240 k-points, 1,080-point k-mesh for the density and further k-points of its own for the field's response): 61 s on 16 vCPUs (AMD EPYC).", "pydefect, finite-size charge corrections, 15 runs: 2 to 3 s each on 4 vCPUs, summing to 32 s.", "Its runs, timed or not, include those on the perfect crystal, and any on an element, but not those behind its hull of competing phases."]}}